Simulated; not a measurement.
{"formula": "Ba2BiInSe5", "space_group": "Cmc2_1", "property": "point defect", "of": {"defect": "K on Ba's site", "site": ["Ba", "4a", 0, 0.129, 0.3735]}, "method": {"name": "HSE06 supercell at one k-point, with the atoms held where r²SCAN+rVV10 left them after a search in PBEsol, and corrected for its size", "program": "VASP 6.6.1, with our DFT code for the band gap and the permittivities, and pydefect 0.10.1 for the correction", "known_error": "Only two deep acceptors' levels were checked, which were 0.06 and 0.13 eV deeper than measured."}, "notes": ["Charges from +1 to −1 were calculated, in a supercell of 54 atoms whose images lie 11.5 Å apart. There, at one mean-value k-point, away from Γ, VASP relaxed eleven defect structures with PBEsol, and then, with r²SCAN+rVV10, the best at each charge that the defect held. A relaxation stops, often at its first step in the second functional, once it is predicted to gain under 4 meV more in the first or 8 meV in the second, and that gain is counted. One that runs out of steps may have up to 50 meV left. The size correction (after Kumagai and Oba) uses a static permittivity of 16 to 37 by axis. Of two sites it is on the one that is lowest at a charge of −1, by 0.01 eV in PBEsol. Its other charges were started only there, and on another site its levels may differ.", "This K has no valence electron left to give once the defect's charge is −1, so at +1 the further holes are on the host's atoms. Only the nearest neighbours are listed, so longer bonds may be left out."], "caution": "The crystal's structure or ground state is in some doubt; see the notes after the results.", "values": {"host_band_gap_eV": 1.78, "stable_charges": [1, -1], "transition_levels": [{"charges": "+1/-1", "above_valence_band_eV": 0.2, "below_conduction_band_eV": 1.58}]}, "structure": {"cell": {"a": 4.325, "b": 19.093, "c": 13.23}, "sites": [["Ba", "4a", 0, 0.1134, 0], ["Ba", "4a", 0, 0.129, 0.3735], ["Bi", "4a", 0, 0.2163, 0.6632], ["In", "4a", 0, 0.442, 0.2438], ["Se", "4a", 0, 0.045, 0.6322], ["Se", "4a", 0, 0.2847, 0.0177], ["Se", "4a", 0, 0.3125, 0.32], ["Se", "4a", 0, 0.3585, 0.6843], ["Se", "4a", 0, 0.4957, 0.914]], "relaxed_in": "r²SCAN+rVV10", "starting_structure": "a measured one from the Crystallography Open Database"}, "ground_state": {"method": "r²SCAN+rVV10", "program": "our DFT code", "energy_above_hull_meV_per_atom": 0, "magnetic_order": "none"}, "notes_on_the_results": {"notes": ["VASP then ran HSE06 on two of the defect's structures and on the perfect cell, with the atoms held. Those are the states that were stable in r²SCAN or might become so, and the hybrid hasn't tested any other charge. The valence-band top is the perfect cell's highest level, moved by r²SCAN's step from its k-point to the true top, and the gap of 1.8 eV is HSE06's by our DFT code. These values leave out spin–orbit coupling, which narrows the ground state's gap by 0.10 eV.", "As the Fermi level rises through the gap, the defect's charge goes from +1 to −1. (+1/−1) lies 0.20 eV above the valence-band top and 1.58 eV below the conduction-band bottom. It takes more than one electron at once (negative U), and there the charge 0 lies 0.18 eV higher by a hydrogen-like estimate.", "Counting from the valence-band top, the study from r²SCAN+rVV10's energies, in the same gap, has (+1/−1) at 0.06 eV.", "At a charge of −1, it has 8 Se at 3.29 to 3.84 Å, where Ba had 8 Se at 3.26 to 3.78 Å. At a charge of +1, it has 8 Se at 3.08 to 3.82 Å, where Ba had 8 Se at 3.26 to 3.78 Å, and lies 0.3 Å off the site, and one Se atom has moved 1.4 Å off its site, and two Se have formed a bond of 2.41 Å.", "The remaining notes are on the crystal's structure and ground state.", "Spin–orbit coupling narrows the gap in r²SCAN+rVV10 little, if at all. In our tests on such compounds of Pb, Bi or Po, that gap was typically 20 to 30% narrower than HSE06's, which may itself be too wide."]}, "run_times": {"this_property": ["Our DFT code, r²SCAN single point, 2 runs (18 atoms): 53 s (20 k-points) and 2.5 min (80 k-points) on 4 vCPUs (Intel Xeon).", "Our DFT code, r²SCAN single point with band energies (18 atoms, 20 k-points, bands at 48 k-points): 37 s on 16 vCPUs (AMD EPYC).", "Our DFT code, r²SCAN single point with band energies, 3 runs (18 atoms): from 70 s (20 k-points, bands at 6 k-points) to 82 s (60 k-points, bands at 4 k-points) on 4 vCPUs (Intel Xeon), summing to 3.9 min.", "Our DFT code, HSE06 single point with band energies (18 atoms, 24 k-points, bands at 1 k-point): 3.5 min on 32 vCPUs (AMD EPYC).", "Our DFT code, r²SCAN DFPT Γ-point phonons, permittivity and Born charges with their ground state (18 atoms, 40 k-points, further k-points of its own for the field's response): 18 min on 4 vCPUs (Intel Xeon 6975P-C).", "pydefect, finite-size charge corrections, 20 runs: 2 to 3 s each on 4 vCPUs, summing to 48 s.", "Its runs, timed or not, include those on the perfect crystal, and the semilocal search for the defect's structures."]}}